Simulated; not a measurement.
{"formula": "HfCo4Al", "space_group": "F-43m", "property": "optical response and colour of a metal", "method": {"name": "r²SCAN", "program": "dft", "known_error": "In our tests on 21 metals, its reflectance near 633 nm missed the measured one by 4 percentage points in the median, but by 19 to 28 in copper, TiN and AuAl₂, and in an earlier test by 38 in VN."}, "notes": ["The spectrum is that of independent particles, without local fields or spin–orbit coupling. The free electrons' damping isn't calculated, but taken as 0.1 eV. The transitions between bands are smeared by 0.1 eV, and their lifetimes, which would smooth peaks and dips, are left out.", "A reflectance is a flat surface's at normal incidence, and the colour is that of its mirror reflection in daylight. They and ε are means over polarisations. The film is free-standing and has that mean ε, and the sunlight is AM1.5G. The sphere is far smaller than the wavelength, and a value for a range is a mean over photon energy. The dip is the lowest clear local minimum from 390 to 750 nm, and its place is only rough.", "These are the figures of the magnetic order that is given, and can change much with that order. The plasma energy and colour can be far off if the moments are false.", "The lowest plasmon is taken as the first energy at which ε₁ rises through zero with an ε₂ under 2, or under 5 if that zero is sharp. The strongest peak of energy loss can lie far higher. Over 8 eV ε₁ often grazes zero, so the plasmon can be many eV wide, and another zero could have counted. Its energy hasn't been tested against measurement.", "The remaining notes are on the crystal's structure and ground state.", "r²SCAN puts the magnetic metals Cr, Fe and Co too low in energy beside many of their compounds, so one that has been made can seem unstable, most of all where that element is among its competing phases.", "r²SCAN can give a metal moments that are too large, or that the real one lacks, and can choose the wrong order."], "values": {"unscreened_plasma_energy_of_free_electrons_eV": 3.07, "lowest_plasmon_eV": 17.28, "interband_onset_eV": null, "reflectance_percent": {"450 nm": 52, "550 nm": 52, "633 nm": 60, "650 nm": 61}, "permittivity_at_633_nm": {"ε1": -5.4, "ε2": 22}, "dip_in_reflectance": {"wavelength_nm": 570, "reflectance_percent": 51}, "interband_ε2": {"0.5 eV": 96, "0.75 eV": 61, "1 eV": 60, "1.25 eV": 40, "1.5 eV": 24, "2 eV": 20, "3 eV": 18, "5 eV": 11}, "plasmonic_quality_−ε1/ε2_at_633_nm": 0.24, "colour_CIELAB": {"L*": 78, "a*": 2, "b*": 1, "C*": 2}, "sunlight_absorbed_by_an_opaque_piece_percent": 39, "daylight_through_a_10_nm_film_percent": 22, "absorption_of_a_small_sphere_in_water_um2_per_um3": {"400 to 700 nm": 13, "700 to 1350 nm": 4.5}, "mean_interband_ε2_from_800_to_2500_nm": 53}, "structure": {"cell": {"a": 6.753}, "sites": [["Hf", "4a", 0, 0, 0], ["Co", "16e", 0.6253, 0.6253, 0.6253], ["Al", "4c", 0.25, 0.25, 0.25]], "relaxed_in": "r²SCAN", "starting_structure": "a calculated one from the Alexandria database"}, "ground_state": {"method": "r²SCAN", "program": "dft", "energy_above_hull_meV_per_atom": 89, "magnetic_order": "ferromagnetic"}, "notes_on_the_results": {"notes": ["The mean ε₁ first rises through zero at 0.79 eV, but with an ε₂ of 62 that is too damped to count as a plasmon. The lowest zero that is sharp, or has little loss, is the plasmon at 17.28 eV.", "The mean ε₂ of the transitions between bands is already over 1 at 0.3 eV, the lowest energy that is looked at, so no onset is given. A clear window, in which it stays under 1 just above the plasmon, is looked for only where the plasmon lies under 5 eV.", "The absorption of a small sphere of it in water has no strong, clear peak between 0.5 and 5 eV, but rises to 48 μm² per μm³ by 5 eV. The sphere's plasmon needs ε₁ near −3.5 and a small ε₂."]}, "run_times": {"this_property": ["r²SCAN single point with independent-particle optics (6 atoms, 12×12×12 k-mesh, 103 bands, k·p interpolation between the k-points, spin-polarised): 1.7 min on 4 vCPUs (AMD EPYC)."]}}